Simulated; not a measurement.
{"formula": "Rb2IrBr2Cl4", "space_group": "I4/mmm", "property": "band gap", "method": {"name": "HSE06, without phonons or spin–orbit coupling", "program": "dft", "known_error": "In our one test on a magnet of a 4d or 5d metal HSE06's gap was about 2 eV wider than the measured one, and in 44 magnetic insulators of 3d metals it missed by 0.7 eV on average."}, "notes": ["The least direct gap is taken within one spin.", "HSE06 with spin–orbit coupling isn't set up here for magnets.", "Spin–orbit coupling, which is left out, may change this gap.", "An atomic sphere holds only a third to three quarters of a 4d or 5d ion's spin.", "Coordinates of k are in the reciprocal axes of the conventional cell.", "The remaining notes are on the crystal's structure and ground state.", "Without a U, r²SCAN+rVV10 can turn an insulating oxide or halide with moments into a metal.", "The magnetic orders were compared without spin–orbit coupling, which is strong on Ir, and can change which is lowest.", "r²SCAN+rVV10 can give a metal moments that are too large, or that the real one lacks, and can choose the wrong order."], "caution": "Some of these results are doubtful; see the notes after them.", "values": {"band_gap_eV": 0.76, "gap_type": "indirect", "valence_top_at": "zone-boundary point k = (0, 0, 1)", "conduction_bottom_at": "Γ", "least_direct_gap_eV": 1.22, "least_direct_gap_at": "Γ", "band_gap_with_spin_orbit_eV": null, "sizes_of_the_largest_moments_within_atomic_spheres_μB": {"Ir": 0.6}}, "structure": {"cell": {"a": 7.179, "c": 9.563}, "sites": [["Rb", "4d", 0, 0.5, 0.25], ["Ir", "2a", 0, 0, 0], ["Br", "4e", 0, 0, 0.2571], ["Cl", "8h", 0.2304, 0.2304, 0]], "relaxed_in": "r²SCAN+rVV10", "starting_structure": "a calculated one, made by putting other elements into a structure from the Materials Project or the Crystallography Open Database and relaxing it with the learned potential PET-OMat"}, "ground_state": {"method": "r²SCAN+rVV10", "program": "dft", "energy_above_hull_meV_per_atom": 3, "band_gap_eV": 0.0, "band_gap_with_spin_orbit_eV": 0.0, "magnetic_order": "ferromagnetic"}, "notes_on_the_results": {"notes": ["Both edges belong to the minority spin.", "HSE06's state is the lower of two that were found with the d or f orbitals filled differently, by 3 meV per atom.", "The structure was relaxed as a metal's, since r²SCAN+rVV10 leaves it no gap.", "The remaining notes are on the crystal's structure and ground state.", "The crystal's relaxation began in space group Fmmm with 9 atoms in the primitive cell, and ended within 0.03 Å of the higher symmetry of space group I4/mmm.", "Spin–orbit coupling takes the ground state's density of states at the Fermi level from 0.57 to 0.31 per eV per atom. So large a change may come from a sharp peak, and is then unreliable.", "Spin–orbit coupling takes the ground state's largest spin moment from 0.51 to 0.31 μB."]}, "run_times": {"this_property": ["HSE06 single point with band energies, 3 runs (9 atoms, 4×4×4 k-mesh, spin-polarised): from 47 s to 1.9 min (both of those: bands at 6 k-points) on 16 vCPUs, summing to 4.4 min.", "PBEsol+U single point, 6 runs (9 atoms, 16 k-points, spin-polarised): 5 to 34 s each on 4 vCPUs, summing to 79 s.", "PBEsol+U search for the lowest filling of the orbitals (9 atoms, 16 k-points, spin-polarised, light settings): 51 s on 4 vCPUs (AMD EPYC).", "PBEsol+U single point (9 atoms, 16 k-points, spin-polarised): 7 s on 4 vCPUs (AMD EPYC).", "Together these used 79 vCPU-minutes."]}}